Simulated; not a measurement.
{"formula": "C5H9NS2", "space_group": "P-1", "property": "band gap under pressure", "method": {"name": "r²SCAN+rVV10, from cells of slightly less and more volume with the shape and atoms relaxed, at 0 K", "program": "dft", "known_error": "In our tests of r²SCAN on nine mostly stiff crystals without moments, the gap's dE/d ln V was on average 1.0 eV from the measured one and its dE/dP 7 meV per GPa, though a soft crystal's error per GPa can be many times that."}, "notes": ["Its molecules, chains or layers are only weakly bound to one another, so the modulus, and any slope per GPa, is rough.", "The remaining notes are on the crystal's structure and ground state.", "In a crystal of molecules, the gap in r²SCAN+rVV10 was typically 35 to 45% narrower than by G₀W₀ in our tests."], "caution": "Some of these results are doubtful; see the notes after them.", "structure": {"cell": {"a": 6.446, "b": 7.456, "c": 7.89, "alpha": 91.26, "beta": 71.96, "gamma": 73.69}, "sites": [["C", "2i", 0.0299, 0.0405, 0.2726], ["C", "2i", 0.0465, 0.235, 0.312], ["C", "2i", 0.1754, 0.4518, 0.6986], ["C", "2i", 0.2126, 0.2927, 0.1538], ["C", "2i", 0.4599, 0.224, 0.1462], ["H", "2i", 0.013, 0.9697, 0.8501], ["H", "2i", 0.1032, 0.9906, 0.6185], ["H", "2i", 0.1011, 0.2409, 0.4305], ["H", "2i", 0.1921, 0.9335, 0.2567], ["H", "2i", 0.1945, 0.2462, 0.0279], ["H", "2i", 0.3186, 0.642, 0.5628], ["H", "2i", 0.4294, 0.7331, 0.9701], ["H", "2i", 0.4797, 0.2784, 0.2678], ["H", "2i", 0.4828, 0.9297, 0.8638], ["N", "2i", 0.1747, 0.6219, 0.6521], ["S", "2i", 0.1015, 0.5509, 0.1814], ["S", "2i", 0.4031, 0.2598, 0.6495]], "relaxed_in": "r²SCAN+rVV10", "starting_structure": "a measured one from the Crystallography Open Database"}, "values": {"gap_slope_with_pressure_meV_per_GPa": -125, "gap_slope_with_log_volume_eV": 1.35, "least_direct_gap_slope_with_log_volume_eV": 0.82, "hydrostatic_bulk_modulus_GPa": 10.8}, "ground_state": {"method": "r²SCAN+rVV10", "program": "dft", "energy_above_hull_meV_per_atom": 99, "band_gap_eV": 3.21, "magnetic_order": "none"}, "notes_on_the_results": {"notes": ["With 2% less and more volume (steps of 0.02 in ln V), and the shape and atoms relaxed, the pressure changes by +0.23 and −0.20 GPa, which is a bulk modulus of 10.8 GPa. Each 1% of volume changes a by 0.40%, b by 0.33% and c by 0.38%, and the angles too.", "The r²SCAN+rVV10 gap changes by −28 meV when squeezed and by +26 meV when stretched, so dE/d ln V is 1.35 eV and dE/dP is −125.0 meV per GPa.", "The least direct gap changes by −17 meV when squeezed and by +16 meV when stretched, so its dE/d ln V is 0.82 eV and its dE/dP is −76.6 meV per GPa.", "A slope of under 1 eV in the volume is within the method's error, so even its sign is unsure.", "The remaining notes are on the crystal's structure and ground state.", "Its volume ends 6% smaller than in the measured structure from which it began. The calculation leaves out thermal and zero-point expansion."]}, "run_times": {"this_property": ["r²SCAN+rVV10 relaxation in a fixed cell, 11 runs (34 atoms, 120 k-points): from 22 s (1 step) to 66 s (7 steps) on 16 vCPUs, summing to 8.3 min.", "r²SCAN+rVV10 single point with band energies, 3 runs (34 atoms, 36 k-points, bands at 79 k-points): 11 to 19 s each on 16 vCPUs (Intel Xeon), summing to 43 s.", "Together these used 2.4 vCPU-hours."]}}